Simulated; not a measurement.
{"formula": "Nb", "space_group": "Im-3m", "property": "relaxed structure and ground state", "method": {"name": "r²SCAN+D3", "program": "dft", "in_general": "The crystal is relaxed with density functional theory in a plane-wave PAW code, using r²SCAN+D3, with spin. That is r²SCAN, a meta-GGA functional, with the D3(BJ) correction for dispersion forces. DFT starts from a learned potential's guess (PET-MAD or PET-OMat) where that lies near the starting structure, and from the starting structure too where the guess goes far. A few collinear magnetic orders are tried wherever a moment survives, and the relaxation keeps the starting symmetry unless such an order lowers it. All this is at 0 K, for perfectly ordered crystals, without zero-point energy, spin–orbit coupling or a Hubbard U. D3 adds an attraction between pairs of atoms, whose strength goes by their elements and their numbers of neighbours. It is used with Becke–Johnson damping and without its three-body term. D4 has one, but its pair terms differ too, since they depend on charges and have other fitted numbers. In the binding between layers, chains or molecules, that difference outweighed the triples in about half of 38 crystals that we compared. For some elements the pairs' strength can change abruptly with the number of neighbours, which put steps of up to 75 meV per atom in the energies of their measured crystals as we scaled the cells. Such steps turned up with Cr, Mn, Fe, Co, Ni, Ge, Mo, Tc, Ru, Pd, In, Sn, W, Re, Tl and Pb, though seldom with some of them."}, "values": {"volume_Å3_per_atom": 17.68, "density_g_per_cm3": 8.72, "formation_energy_eV_per_atom": 0.0, "band_gap_eV": 0.0, "magnetic_order": "none"}, "structure": {"cell": {"a": 3.282}, "sites": [["Nb", "2a", 0, 0, 0]], "relaxed_in": "r²SCAN+D3", "starting_structure": "a measured one from the Crystallography Open Database", "before_relaxation": {"space_group": "Im-3m", "cell": {"a": 3.306}, "sites": [["Nb", "2a", 0, 0, 0]]}}, "measured": ["Measured at an unlisted temperature: a = 3.300 Å (Wyckoff, Crystal Structures, volume 1, 1963; COD 9008546). The relaxed volume is 1.6% smaller.", "The calculation began from the structure of COD 1539041 (Roberge, Journal of the Less-Common Metals 40, 161, 1975)."], "notes_on_the_results": {"notes": ["Relaxed Nb: space group Im-3m, 1 atom in the primitive cell, 17.68 Å³ per atom, 8.72 g/cm³", "Neighbours: Nb has 14 Nb (8 at 2.84 and 6 at 3.28 Å).", "Formation energy: 0.000 eV per atom, from bcc Nb (space group Im-3m).", "Magnetism: no moments. No lower state came from starting with parallel or opposed spins.", "Band gap (r²SCAN+D3): none, so it is a metal. The density of states at the Fermi level, averaged over about 0.1 eV, is 1.39 per eV per atom."]}, "run_times": {"this_calculation": ["r²SCAN+D3 single point, 7 runs: from 1 s (1 atom, 8×8×8 k-mesh, spin-polarised) to 14 s (2 atoms, 2,048 k-points, spin-polarised, light settings) on 4 vCPUs, summing to 26 s.", "r²SCAN+D3 relaxation, 2 runs (1 atom): 4 s (17×17×17 k-mesh, 5 steps) and 6 s (23×23×23 k-mesh, 4 steps) on 4 vCPUs (AMD EPYC).", "r²SCAN+D3 single point with band energies (1 atom, 14×14×14 k-mesh, bands at 376 k-points): 2 s on 4 vCPUs (AMD EPYC).", "s-dftd3, D3 dispersion energies at several volumes (1 atom): 1 s on 4 vCPUs (AMD EPYC).", "Together these used 2.6 vCPU-minutes."]}}